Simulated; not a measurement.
{"formula": "Ca2ZrTiSi2O10", "space_group": "P-1", "property": "point defect", "of": {"defect": "Al on Zr's site"}, "method": {"name": "r²SCAN supercell at one k-point, searched from several starting structures in PBEsol, relaxed in VASP, given its energies by single points in our DFT code, corrected for its size, and set against HSE06's band edges", "program": "VASP 6.6.1 for the supercells' structures, with our DFT code for their energies, our DFT code for the band edges and the permittivity, and pydefect 0.10.1 for the correction", "known_error": "Twenty-four acceptors' levels were 0.26 eV from measured ones on average, and mostly too deep; formation energies were 0.5 eV off for Schottky and Frenkel pairs, nearly all in halides, and a like calculation of neutral oxygen vacancies was 0.8 eV off. All those tests but the oxygen vacancies' had VASP's energies for the supercells, and not our DFT code's. The cells weren't relaxed again in our DFT code, which would usually change the energies only slightly. A capture's relaxation and emission peak are more sensitive to that."}, "notes": ["Charges from +1 to −1 were calculated, in a supercell of 80 atoms whose images lie 10.2 Å apart. There, at one mean-value k-point, away from Γ, VASP relaxed nine defect structures with PBEsol, and then, with r²SCAN, the best at each charge that the defect held. A relaxation stops, often at its first step in the second functional, once it is predicted to gain under 4 meV more in the first or 8 meV in the second, and that gain is counted. One that runs out of steps may have up to 50 meV left. The size correction (after Kumagai and Oba) uses a static permittivity of 12 to 28 by axis.", "The remaining notes are on the crystal's structure and ground state.", "In a wide-gap oxide of Ti, V, Nb, Ta, Mo or W, the gap in r²SCAN is typically 0 to 15% below the measured edge of absorption, by our tests."], "caution": "Some of these results are doubtful; see the notes after them.", "structure": {"cell": {"a": 5.415, "b": 5.583, "c": 7.252, "alpha": 104.26, "beta": 102.65, "gamma": 106.41}, "sites": [["Ca", "2i", 0.3373, 0.6684, 0.7041], ["Zr", "1a", 0, 0, 0], ["Ti", "1b", 0, 0, 0.5], ["Si", "2i", 0.323, 0.6858, 0.2556], ["O", "2i", 0.0876, 0.9294, 0.7379], ["O", "2i", 0.0943, 0.6815, 0.3733], ["O", "2i", 0.2724, 0.3915, 0.1113], ["O", "2i", 0.323, 0.8888, 0.1289], ["O", "2i", 0.3894, 0.2396, 0.5691]], "relaxed_in": "r²SCAN", "starting_structure": "a calculated one from the Materials Project"}, "values": {"host_band_gap_eV": 5.01, "stable_charges": [1, 0, -1], "transition_levels": [{"charges": "+1/0", "above_valence_band_eV": 1.05, "below_conduction_band_eV": 3.97}, {"charges": "0/-1", "above_valence_band_eV": 1.38, "below_conduction_band_eV": 3.64}], "formation_energy_with_fermi_level_at_valence_band_top_eV": {"+1": null, "0": 1.92, "-1": 3.29}, "formation_energy_with_fermi_level_in_mid_gap_eV": 0.78, "growth_for_these_energies": {"favours_the_defect": "most", "chemical_potentials_from_elements_at_0_K_eV": {"Al": -6.9, "Zr": -9.03}, "in_equilibrium_with": ["the phases into which the crystal would decompose, in its place", "O₂ gas at 1000 K and 1 bar", "solid ZrO₂ from the Materials Project", "solid CaSiO₃ from the Materials Project", "solid Ca₃Al₂Si₃O₁₂ from the Materials Project"]}, "unpaired_electrons": {"+1": null, "0": 1, "-1": 0}, "capture_of_a_carrier": {"charge_before": 0, "captures": "electron", "zero_phonon_line_eV": 3.64, "relaxation_energy_eV": 1.65, "mean_phonon_energy_meV": 69, "huang_rhys_factor": null, "classical_barrier_to_nonradiative_capture_eV": null, "emission_peak_if_radiative_eV": 1.99, "emission_width_at_300_K_eV": 0.85}}, "ground_state": {"method": "r²SCAN", "program": "our DFT code", "energy_above_hull_meV_per_atom": 10, "magnetic_order": "none"}, "notes_on_the_results": {"notes": ["Aligned by the mean electrostatic potential, HSE06's valence-band top lies 0.74 eV below r²SCAN's, and its conduction-band bottom 0.62 eV above r²SCAN's, whose gap is 3.64 eV with the supercell's settings. Unless it is said below, a deep level stays put while those edges move, so its depth changes by that edge's shift.", "The formation energies and levels are from single points in our DFT code with r²SCAN, at the same k-point, on the structures that VASP relaxed: the perfect cell's and the defect's at charges of +1, 0 and −1. The elements' energies are our DFT code's too, as the chemical potentials are. The structures, the spins, the orbitals that decide which states count and the relaxation that follows a capture are VASP's. So are r²SCAN's own gap and band edges above, and the energy by which the perfect crystal traps a carrier, which therefore compares only roughly with the energies here.", "At a charge of −1, it has 6 O at 1.85 to 2.02 Å, where Zr had 6 O at 2.03 to 2.12 Å. At a charge of 0, with one unpaired electron and 69% of the atoms' spin on one O, it has 6 O at 1.80 to 2.03 Å, where Zr had 6 O at 2.03 to 2.12 Å. At a charge of +1, it has 6 O at 1.76 to 2.08 Å, where Zr had 6 O at 2.03 to 2.12 Å, and lies 0.3 Å off the site, and 2 O atoms have moved 0.6 to 0.7 Å off their sites, and two O have formed a bond of 1.53 Å.", "These energies put the crystal 10 meV per atom above its competing phases of other formulas, which is within the functional's error, so it is taken as level with them, which narrows the chemical potentials' range or fixes them.", "At a charge of 0 the defect can capture an electron from the conduction-band bottom, which frees 3.64 eV. The atoms then move, by 2.5 amu^½ Å in mass-weighted distance, and give 1.65 eV to phonons, so the emission peaks at 1.99 eV. Of that relaxation, 0.44 eV is the correction for the cell's size, mostly for the ions' polarisation beyond it. The motion and its forces are only those within the cell. By the forces that set off that motion, the phonons' mean energy is 69 meV. That makes the band 0.80 eV wide at half its height in the cold, and 0.85 eV at 300 K. The classical barrier to capture and the Huang–Rhys factor are too sensitive to the small forces that were left on the initial structure to be given. Any error in HSE06's gap passes into these energies. Stiff modes rule the phonons' mean energy, so a Huang–Rhys factor made from it would be a lower bound. The electron is taken from its band's edge, though by this method it first traps itself in this crystal, by 0.89 eV, which would lower the zero-phonon line by as much. In our tests in GaN, this method's emission peaks were 0.15 to 0.9 eV too low.", "O₂ is taken as no richer than at 1000 K and 1 bar, and all else is at 0 K. With the Fermi level less than 1.72 eV below the conduction-band bottom its energy is below zero, so it would form until it had pushed the Fermi level back.", "By this method, the last hole at a charge of +1 is bound hardly more deeply, if at all, than one that traps itself in the perfect crystal, which gains 1.06 eV with its self-interaction avoided. So it may belong or pass to the host, and that charge may not be stable. This Al has no valence electron left to give once the defect's charge is −1, so at +1 the further holes are on the host's atoms. Only the nearest neighbours are listed, so longer bonds may be left out. In such a compound of Ti, HSE06's gap may be too wide as well as too narrow, and the levels' depths err with it. The edges' error also passes into the formation energies of charged states, and of those with a shallow or localised carrier.", "With two or more holes, this defect may have a lower structure than the search found, since two O atoms can then bond, and not every pair was tried. So the values that this is likeliest to change aren't given, and the others are for the structures that were found."]}, "run_times": {"this_property": ["Our DFT code, r²SCAN single point (16 atoms, 60 k-points): 15 s on 4 vCPUs (Intel Xeon).", "Our DFT code, HSE06 single point with band energies (16 atoms, 36 k-points, bands at 2 k-points): 55 s on 16 vCPUs (AMD EPYC).", "Our DFT code, r²SCAN single point with band energies (16 atoms, 120 k-points, bands at 4 k-points): 9 s on 16 vCPUs (AMD EPYC).", "Our DFT code, r²SCAN DFPT Γ-point phonons, permittivity and Born charges with their ground state (16 atoms, 60 k-points, further k-points of its own for the field's response): 39 s on 16 vCPUs (AMD EPYC).", "pydefect, finite-size charge corrections, 10 runs: 2 s each on 4 vCPUs (Intel Xeon), summing to 20 s.", "Our DFT code, r²SCAN single point, 4 runs (80 atoms, 1 k-point): from 27 s (charged cell) to 57 s (spin-polarised) on 4 vCPUs (Intel Xeon), summing to 2.5 min.", "Its runs, timed or not, include those on the perfect crystal, and any on an element, but not those behind its hull of competing phases."]}}